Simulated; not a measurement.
{"formula": "BaNiTeO6", "space_group": "P312", "property": "effective masses", "method": {"name": "r²SCAN+U without spin–orbit coupling or phonons, as the bare bands' conductivity masses, averaged over each edge's carriers at 300 K", "program": "The DFT code and BoltzTraP2 26.3.1"}, "notes": ["A carrier's mass is the harmonic mean over directions.", "The distance to the next band is the least at one k-point, among the states within 0.1 eV of the edge.", "Spin–orbit coupling on its heavy atoms can change the masses markedly.", "Coordinates of k are in the reciprocal axes of the conventional cell.", "The remaining notes are on the crystal's structure and ground state.", "In a compound of low-spin Fe, Co or Ni without moments, the gap in r²SCAN+U can be too wide as well as too narrow."], "caution": "Some of these results are doubtful; see the notes after them.", "structure": {"cell": {"a": 5.041, "c": 5.86}, "sites": [["Ba", "1a", 0, 0, 0], ["Ni", "1d", "1/3", "2/3", 0.5], ["Te", "1f", "2/3", "1/3", 0.5], ["O", "6l", 0.0077, 0.3851, 0.6831]], "relaxed_in": "r²SCAN+U (U = 2.4 eV on Ni)", "starting_structure": "a calculated one from the Alexandria database"}, "values": {"electron_mass_mₑ": 2.2, "electron_masses_by_direction_mₑ": {"in the ab plane": 1.8, "along c": 4.5}, "electron_density_of_states_mass_mₑ": 3.3, "effective_density_of_conduction_states_at_300_K_per_cm3": 1.5e+20, "conduction_bottom_at": "near k = (0.66, −0.33, 0.04)", "distance_to_the_next_conduction_band_eV": 0.47, "hole_mass_mₑ": 7.1, "hole_masses_by_direction_mₑ": {"in the ab plane": 7.9, "along c": 5.8}, "hole_density_of_states_mass_mₑ": 8.2, "effective_density_of_valence_states_at_300_K_per_cm3": 5.9e+20, "valence_top_at": "near k = (0.66, −0.33, 0.04)", "distance_to_the_next_valence_band_eV": 0.09}, "ground_state": {"method": "r²SCAN+U", "program": "dft", "energy_above_hull_meV_per_atom": 14, "magnetic_order": "none"}, "notes_on_the_results": {"on_the_method": {"known_error": "We have no test on bands as narrow as its holes', whose masses depend strongly on the functional and the U, and whose real carriers often hop as small polarons."}}, "run_times": {"this_property": ["r²SCAN+U single point with band energies, 3 runs (9 atoms, 448 k-points): from 15 s (bands at 2 k-points) to 18 s (bands at 55 k-points) on 4 vCPUs (AMD EPYC), summing to 49 s.", "r²SCAN+U single point with band energies, 3 runs (9 atoms, 448 k-points): from 10 s (bands at 150 k-points) to 20 s (bands at 320 k-points) on 16 vCPUs (AMD EPYC), summing to 41 s.", "BoltzTraP2, band interpolation and Boltzmann transport (9 atoms, 7 bands, 181 irreducible k-points): 8 s on 4 vCPUs (Intel Xeon).", "Together these used 15 vCPU-minutes."]}}